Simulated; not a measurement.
{"formula": "HfTi3Fe2", "space_group": "P4/mmm", "property": "magnetocrystalline anisotropy and orbital moments", "method": {"name": "r²SCAN with spin–orbit coupling, in the projected form, by second variation, summed by tetrahedra", "program": "dft", "known_error": "On 20 ferromagnetic metals in our tests, given their measured structures and orders, it had the measured easy direction for 16 and the anisotropy constant within a factor of two for 10, but another order can reverse its sign. r²SCAN has no unique form for spins that can tilt. On 60 random magnets with small cells, in the DFT code but with smearing, older PAW data and coarser k-meshes, the spin–orbit part in its multicollinear form, which we trust less, differed from the projected form's by a median of 21%, and had the other sign for 6. In the projected form, second variation came within 10% of self-consistent runs for 56 of the 58 of those that had both."}, "notes": ["With so heavy an element, second variation can be a third off a self-consistent result.", "The anisotropy is for 0 K, and includes the dipolar energy. We haven't tested the orbital moments against measurements.", "An element's sites are numbered as they come in the structure.", "The remaining notes are on the crystal's structure and ground state.", "r²SCAN puts the magnetic metals Cr, Fe and Co too low in energy beside many of their compounds, so one that has been made can seem unstable, most of all where that element is among its competing phases.", "r²SCAN can give a metal moments that are too large, or that the real one lacks, and can choose the wrong order."], "values": {"anisotropy_constant_MJ_per_m3": -0.9, "anisotropy_energy_meV_per_magnetic_atom": -0.26, "easy_plane_at_right_angles_to": "c", "direction_is_clear_of_the_k_point_error": true, "orbital_moments_μB": {"spins along c": {"Ti1": -0.015, "Ti2": -0.006, "Fe": 0.027}, "spins along [110]": {"Ti1": -0.016, "Ti2": -0.034, "Fe": 0.033}}}, "structure": {"cell": {"a": 3.041, "c": 9.98}, "sites": [["Hf", "1a", 0, 0, 0], ["Ti", "1d", 0.5, 0.5, 0.5], ["Ti", "2h", 0.5, 0.5, 0.2104], ["Fe", "2g", 0, 0, 0.3507]], "relaxed_in": "r²SCAN", "starting_structure": "a calculated one from the Alexandria database"}, "ground_state": {"method": "r²SCAN", "program": "dft", "energy_above_hull_meV_per_atom": 67, "magnetic_order": "ferrimagnetic"}, "notes_on_the_results": {"notes": ["Spin–orbit coupling is added to the collinear state by second variation. In r²SCAN the spin moments within atomic spheres are Ti1 −0.76, Ti2 −0.52, Fe 1.56 μB. The magnetic atoms are taken to be those of Fe.", "The spins lie in the plane at right angles to c. Along c they cost 0.259 meV per magnetic atom more, so K = −0.90 MJ/m³, to within about 0.10 from the k-points and how they are summed.", "In meV per magnetic atom, the energy along [110] less that along c is made of −0.269 from spin–orbit coupling in second variation with smearing, +0.013 from removing the smearing and −0.004 from the dipolar fields between the atoms (without a sample's shape). Half the change in each element's spin–orbit energy is Hf −0.208, Ti −0.038, Fe −0.048. That splits what two elements cause together equally between them, and would add up to the first part if second order were exact.", "Orbital moments are means over a site's atoms, projected on orthogonalised (Löwdin) atomic orbitals, in second variation, and positive where parallel to the atom's spin.", "The dipolar part is summed over the spin density of the run without spin–orbit coupling. It leaves out each atom's field on itself, taking an atom to be all the points that lie nearest to it.", "In its projected form, r²SCAN sees the spin density only along the direction that is being tested, so a tilt of the spins away from that direction has no exchange field.", "The finest k-mesh has 11,664 points. The directions' energies are summed on it by tetrahedra, which have no smearing but converge more slowly with the k-mesh. The density, the spin and orbital moments and the elements' shares have a Gaussian smearing of 0.1 eV. The PAW data and the cutoff, of 561 eV, are the defaults of the DFT code."]}, "run_times": {"this_property": ["r²SCAN single point (6 atoms, 432 k-points, spin-polarised): 20 s on 4 vCPUs (Intel Xeon).", "NumPy and SciPy, dipolar sum over the spin density: 3 s on 4 vCPUs (Intel Xeon).", "r²SCAN single point with force-theorem magnetic anisotropy, continued from the converged state, 2 runs (6 atoms, 432 k-points, spin-polarised): 2.1 min (3,456-point k-mesh for the non-self-consistent bands) and 3.5 min (11,664-point k-mesh for the non-self-consistent bands) on 4 vCPUs (Intel Xeon).", "Together these used 24 vCPU-minutes."]}}